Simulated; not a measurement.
{"formula": "Mn", "space_group": "I4/mmm", "property": "Bader charges", "method": {"name": "r²SCAN, with Bader's analysis of the density", "program": "our DFT code", "known_error": "In our tests on over 100 crystals, our DFT code's and VASP's mean charges of an element differed by 0.01 e in the median, and by about 0.3 e at most, in perchlorates, where our DFT code's match a calculation with all the electrons."}, "notes": ["A Bader charge is not an oxidation state: in a salt it's usually smaller, and in an alloy it also counts how the atoms share the space.", "Our own script averages the atoms' charges, and gives any maximum of the density on a bond between two like atoms of a non-metal or metalloid to those atoms.", "Electrons between the atoms, as in an electride, count as an atom's unless the density has a maximum there.", "The remaining notes are on the crystal's structure and ground state.", "r²SCAN can give a metal moments that are too large, or that the real one lacks, and can choose the wrong order.", "r²SCAN's large moments on Mn made several metals' volumes over 5% too large in our tests."], "values": {"mean_charges_e": {"Mn": 0.0}, "mean_basin_volumes_Å3": {"Mn": 14.9}}, "structure": {"cell": {"a": 3.092, "c": 3.122}, "sites": [["Mn", "2a", 0, 0, 0]], "relaxed_in": "r²SCAN", "starting_structure": "a calculated one from the Alexandria database"}, "ground_state": {"method": "r²SCAN", "program": "our DFT code", "energy_above_hull_meV_per_atom": 0, "magnetic_order": "antiferromagnetic"}, "notes_on_the_results": {"notes": ["The remaining notes are on the crystal's structure and ground state.", "The crystal's structure is within 0.1 Å of space group Im-3m.", "The crystal's relaxation began in space group Imma with 8 atoms in the primitive cell, and ended within 0.03 Å of the higher symmetry of space group I4/mmm."]}, "run_times": {"this_property": ["Our DFT code, r²SCAN single point with Bader charges (8 atoms, 800 k-points, spin-polarised): 81 s on 4 vCPUs (Intel Xeon)."]}}